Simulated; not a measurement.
{"formula": "C26H20Mn2N4O12P2", "space_group": "P-1", "property": "Bader charges", "method": {"name": "r²SCAN+rVV10, with Bader's analysis of the density", "program": "our DFT code", "known_error": "In our tests on over 100 crystals, our DFT code's and VASP's mean charges of an element differed by 0.01 e in the median, and by about 0.3 e at most, in perchlorates, where our DFT code's match a calculation with all the electrons."}, "notes": ["Sites are numbered by element in the order of the structure's list, and are given only where an element's atoms differ by 0.05 e or more.", "A Bader charge is not an oxidation state: in a salt it's usually smaller, and in an alloy it also counts how the atoms share the space.", "Our own script averages the atoms' charges, and gives any maximum of the density on a bond between two like atoms of a non-metal or metalloid to those atoms.", "The remaining notes are on the crystal's structure and ground state.", "Without a U, the gap in r²SCAN+rVV10 of a compound with moments on an open d shell can be several times too narrow.", "r²SCAN+rVV10 can choose the wrong magnetic order, or give one to a crystal that really has none."], "structure": {"cell": {"a": 7.606, "b": 9.397, "c": 10.616, "alpha": 113.85, "beta": 91.49, "gamma": 102.43}, "sites": [["N", "2i", 0.1005, 0.2005, 0.3079], ["N", "2i", 0.3286, 0.3821, 0.2077], ["H", "2i", 0.0198, 0.3663, 0.6948], ["H", "2i", 0.0787, 1.0096, 0.7188], ["H", "2i", 0.1363, 0.9106, 0.47], ["H", "2i", 0.1464, 0.5303, 0.9395], ["H", "2i", 0.2253, 0.6314, 0.7335], ["H", "2i", 0.2904, 0.8918, 0.2084], ["H", "2i", 0.3843, 0.3028, 0.811], ["H", "2i", 0.4245, 0.7991, 0.6397], ["H", "2i", 0.4355, 0.1725, 0.5622], ["H", "2i", 0.4602, 0.4082, 0.05], ["Mn", "2i", 0.1923, 0.1236, 0.0964], ["C", "2i", 0.0119, 0.889, 0.644], ["C", "2i", 0.041, 0.3212, 0.5864], ["C", "2i", 0.0445, 0.833, 0.5051], ["C", "2i", 0.1567, 0.4207, 0.5377], ["C", "2i", 0.1826, 0.3539, 0.3961], ["C", "2i", 0.2469, 0.5835, 0.625], ["C", "2i", 0.3008, 0.4507, 0.3421], ["C", "2i", 0.3561, 0.6756, 0.5729], ["C", "2i", 0.3853, 0.6121, 0.4306], ["C", "2i", 0.4393, 0.4699, 0.1572], ["C", "2i", 0.4741, 0.3681, 0.7641], ["C", "2i", 0.4847, 0.0162, 0.9349], ["C", "2i", 0.4981, 0.7027, 0.3726], ["P", "2i", 0.0529, 0.7416, 0.0668], ["O", "2i", 0.0266, 0.881, 0.0346], ["O", "2i", 0.1185, 0.3608, 0.9191], ["O", "2i", 0.1601, 0.6462, 0.9508], ["O", "2i", 0.1809, 0.8145, 0.2103], ["O", "2i", 0.3614, 0.0826, 0.9291], ["O", "2i", 0.4106, 0.0287, 0.1559]], "relaxed_in": "r²SCAN+rVV10", "starting_structure": "a measured one from the Crystallography Open Database"}, "values": {"mean_charges_e": {"N": -1.36, "H": 0.21, "Mn": 1.56, "C": 0.29, "P": 3.87, "O": -1.43}, "charges_of_unlike_sites_e": {"H1": 0.12, "H2": 0.1, "H3": 0.08, "H4": 0.67, "H5": 0.11, "H6": 0.64, "H7": 0.12, "H8": 0.1, "H9": 0.05, "H10": 0.1, "C1": 0.57, "C2": -0.03, "C3": -0.02, "C4": -0.01, "C5": 0.51, "C6": -0.03, "C7": 0.52, "C8": -0.04, "C9": 0.0, "C10": 0.59, "C11": 0.0, "C12": 1.74, "C13": -0.03, "O1": -1.56, "O2": -1.54, "O3": -1.49, "O4": -1.45, "O5": -1.26, "O6": -1.29}, "mean_basin_volumes_Å3": {"N": 14.3, "H": 5.4, "Mn": 10.4, "C": 9.7, "P": 2.9, "O": 17.2}}, "ground_state": {"method": "r²SCAN+rVV10", "program": "our DFT code", "energy_above_hull_meV_per_atom": 177, "magnetic_order": "antiferromagnetic"}, "notes_on_the_results": {"notes": ["The basins leave out 3% of the cell, where the density is under 0.001 electrons per bohr³."]}, "run_times": {"this_property": ["Our DFT code, r²SCAN+rVV10 single point with Bader charges (66 atoms, 64 k-points, spin-polarised): 3.5 min on 16 vCPUs (AMD EPYC)."]}}